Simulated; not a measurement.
{"formula": "PbZnBr4", "space_group": "I4_1/amd", "property": "refractive index and optical absorption", "method": {"name": "r²SCAN+rVV10 by independent particles, moved to HSE06's gap, without excitons, local fields, phonons or spin–orbit coupling", "program": "dft", "known_error": "In our tests on 54 crystals with direct gaps over 1.2 eV, it missed the refractive index measured below the gap by 3% on average, while Abbe numbers were about a quarter too high, and absorption near the edge was often only half the measured."}, "notes": ["If p, d or f levels of Pb form a band edge, spin–orbit coupling mixes them, which can shrink the spread between polarisations.", "The onsets share the error of HSE06's gap. In our tests on ten halides of Tl or Pb, HSE06 without spin–orbit coupling missed the measured gap by 0.3 eV on average, either way.", "In our tests on five halides of Tl or Pb, HSE06's gap with the coupling was 0.4 to 1.0 eV narrower than the measured one.", "Coordinates of k are in the reciprocal axes of the conventional cell.", "The remaining notes are on the crystal's structure and ground state.", "Without spin–orbit coupling, the gap in r²SCAN+rVV10 of a halide of Tl or Pb is typically about 10% too narrow.", "With spin–orbit coupling a gap in r²SCAN+rVV10 is usually too narrow, so it needn't be nearer the real one than the gap without."], "caution": "Some of these results are doubtful; see the notes after them.", "values": {"refractive_index_at_long_wavelengths": 2.07, "electronic_permittivity": 4.31, "refractive_index_at_589_nm": 2.17, "birefringence_at_long_wavelengths": 0.013, "birefringence_at_589_nm": 0.003, "abbe_number": 15, "onset_of_direct_absorption_at_1_per_μm_eV": 4.24, "onset_above_band_gap_eV": 0.01, "onset_of_direct_absorption_at_10_per_μm_eV": 4.31, "direct_absorption_at_589_nm_per_μm": 0, "efficiency_of_an_ideal_solar_cell_0.5_μm_thick_by_direct_absorption_percent": 0.0}, "structure": {"origin_choice": 2, "cell": {"a": 9.642, "c": 8.519}, "sites": [["Pb", "4a", 0, 0.75, 0.125], ["Zn", "4b", 0, 0.25, 0.375], ["Br", "16h", 0, 0.0635, 0.1895]], "relaxed_in": "r²SCAN+rVV10", "starting_structure": "a calculated one from the Alexandria database"}, "ground_state": {"method": "r²SCAN+rVV10", "program": "dft", "energy_above_hull_meV_per_atom": 58, "magnetic_order": "none"}, "notes_on_the_results": {"notes": ["Every transition is moved up by 0.51 eV, which makes the least direct gap 4.24 eV, as in HSE06. That is also its band gap, to within 0.02 eV.", "The transition across r²SCAN+rVV10's least direct gap, at a point near k = (0.44, 0.44, 0), is allowed: its Kane energy 2|p|²/m is 3.03 eV, as a mean over polarisations (4.5 across c and 0.00 along c).", "Some polarisation reaches 1 per μm at 4.24 eV, and at 4.32 eV all of them do, a spread of 0.08 eV. By axis, it is first reached at 4.24 eV across c and 4.32 eV along c.", "Up to 11 eV, the mean ε₂, smoothed by 0.1 eV, has peaks of 7.6 at 4.7 eV and 3.7 at 8.6 eV.", "Spin–orbit coupling, which is left out, narrows the least direct gap by 0.77 eV, and may move the onsets by as much."]}, "run_times": {"this_property": ["HSE06 single point with band energies (12 atoms, 3×3×3 k-mesh, bands at 10 k-points): 32 s on 16 vCPUs (Intel Xeon).", "r²SCAN+rVV10 single point with independent-particle optics (12 atoms, 45 k-points, 123 bands, k·p interpolation between the k-points): 80 s on 4 vCPUs (Intel Xeon).", "r²SCAN+rVV10 single point with independent-particle optics (12 atoms, 45 k-points, 1 k-point for the optics, 33 empty bands): 40 s on 4 vCPUs (Intel Xeon).", "Together these used 17 vCPU-minutes."]}}